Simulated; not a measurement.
{"formula": "Ba3V2S8", "space_group": "R-3m", "property": "large polarons", "method": {"name": "r²SCAN+rVV10, by Fröhlich's model and Feynman's solution of it, from the band masses, the Born charges and the vibrations at Γ, with the response to a field in r²SCAN", "program": "dft", "known_error": "In our tests on six simple semiconductors and halides, the electrons' coupling lay within 20% of the value that follows from measurements in five (listed by Devreese, arXiv:cond-mat/0004497) and was half of it in CuCl (whose measured phonon we took from memory), and holes, edges of d or f bands and compounds of Pb, Bi or Po weren't tested."}, "notes": ["Masses are in electron masses, at the polar phonons' energy from each band edge, and α is the Fröhlich coupling. The model leaves out short-range forces, which can trap a carrier whatever its α.", "Here k is in the reciprocal vectors of the cell that is given.", "The remaining notes are on the crystal's structure and ground state.", "The gap in r²SCAN+rVV10 is typically 20 to 30% too narrow, by our tests."], "caution": "Some of these results are doubtful; see the notes after them.", "values": {"electron_frohlich_coupling": null, "electron_polaron_binding_meV": null, "electron_polaron_mass_m_e": null, "hole_frohlich_coupling": null, "hole_polaron_binding_meV": null, "hole_polaron_mass_m_e": null, "mean_longitudinal_polar_phonon_meV": null}, "structure": {"cell": {"a": 6.659, "c": 26.192}, "sites": [["Ba", "3a", 0, 0, 0], ["Ba", "6c", 0, 0, 0.2096], ["V", "6c", 0, 0, 0.4077], ["S", "6c", 0, 0, 0.3265], ["S", "18h", 0.1613, 0.8387, 0.1043]], "relaxed_in": "r²SCAN+rVV10", "starting_structure": "a calculated one from the Open Quantum Materials Database"}, "ground_state": {"method": "r²SCAN+rVV10", "program": "dft", "energy_above_hull_meV_per_atom": 0, "magnetic_order": "none"}, "notes_on_the_results": {"notes": ["A vibration at Γ is imaginary, at 32i cm⁻¹, so the crystal would distort. That vibration's kinetic energy is 57% Ba and 41% S.", "ε∞ is 6.38. What follows is for the undistorted crystal, and leaves out any vibration that stays imaginary with the long wave's own field. By the others, 1/ε∞ − 1/ε₀, as a mean over directions, is 0.0846. The longitudinal polar modes that screen most lie between 14 and 66 meV. One mean stands for them only roughly. Of all this, only ε∞ counts as a value.", "Electrons, at the zone-boundary point k = (0.5, 0, 0.5): the conductivity mass is 2.3, and α uses ⟨√m⟩² = 2.5. Summed over the polar modes, α is 3.42, and with a mean phonon of 23 meV the length √(ħ/2mω) is 8.2 Å. The polaron is bound by 82.1 meV, and its mass is 5.5. With the band's anisotropy, the coupling is taken to add to the polaron's mass as α = 3.86 would in a round band. By direction and band, the masses run from about 1.5 to 6.3 or more, so one mass stands for them only roughly. None of these numbers for the electrons counts as a value, since the crystal would distort.", "Holes, at Γ: the conductivity mass is 0.66, and α uses ⟨√m⟩² = 0.87. Summed over the polar modes, α is 1.95, and with a mean phonon of 24 meV the length √(ħ/2mω) is 13.6 Å. The polaron is bound by 47.4 meV, and its mass is 1.2. With the band's anisotropy, the coupling is taken to add to the polaron's mass as α = 2.79 would in a round band. By direction and band, the masses run from about 0.42 to 10 or more, so one mass stands for them only roughly. None of these numbers for the holes counts as a value, since the crystal would distort.", "With so narrow a calculated gap, ε∞ and a light band's mass can be far off, and the polarons' values with them."]}, "run_times": {"this_property": ["r²SCAN+rVV10 finite-difference Γ-point phonons with their ground state (13 atoms, 49 k-points): 44 s on 16 vCPUs (AMD EPYC).", "r²SCAN DFPT permittivity and Born charges with their ground state (13 atoms, 49 k-points, further k-points of its own for the field's response): 29 s on 16 vCPUs (AMD EPYC).", "r²SCAN+rVV10 single point with band energies, 2 runs (13 atoms, 36 k-points): 8 s (bands at 56 k-points) and 11 s (bands at 98 k-points) on 16 vCPUs (AMD EPYC).", "Together these used 25 vCPU-minutes."]}}